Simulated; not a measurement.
{"formula": "CdGeAs2", "space_group": "I-42d", "property": "an insulator's band gap by Slater's half-occupation idea, a semilocal stand-in for GW", "method": {"name": "the DFT-1/2 method, starting from the crystal as relaxed in r²SCAN+rVV10", "program": "VASP 6.6.1; Quantum ESPRESSO 7.5 for the free atoms' tabulated potentials", "run_in": "PBEsol-1/2", "in_general": "Ferreira, Marques and Teles's method (2008) adds to PBEsol the change in an atom's potential on losing half an electron, cut off to give the widest gap. It is self-consistent, without spin–orbit coupling. Against Tran and Blaha's measured gaps (2017), ours average 0.3 eV too wide for 32 semiconductors (at worst 1.0), and too narrow for five wide-gap oxides (0.5), seven wide-gap halides (1.0), and copper(I) oxide and halides (0.9). Quantum ESPRESSO's atomic code gives that change in the potential, and VASP the levels. Our own scripts trim the change, add it to the PAW data, choose the shells and radii, and find the band edges.", "caveats": ["Its base functional and its rule for d shells were kept here partly because the alternatives overshot measured gaps further, and this crystal may have been among those compared."]}, "notes": ["In plain PBEsol, the valence top's projection on the atoms' orbitals is 57% As p and 12% As s. Half an electron was taken from As 4p."], "values": {"band_gap_in_PBEsol-1/2_in_eV": 0.53, "excess_of_the_least_direct_gap_over_the_band_gap_in_PBEsol-1/2_in_eV": 0}, "structure": {"cell": {"a": 5.956, "c": 11.243}, "sites": [["Cd", "4a", 0, 0, 0], ["Ge", "4b", 0, 0, 0.5], ["As", "8d", 0.2784, 0.25, 0.125]], "relaxed_in": "r²SCAN+rVV10", "starting_structure": "a calculated one from the Materials Project"}, "notes_on_the_results": {"notes": ["Band gap in PBEsol-1/2, by VASP, on the structure that r²SCAN+rVV10 gave: 0.53 eV, direct, at Γ.", "The radius was scanned on a coarser k-mesh, where plain PBEsol gives a gap of 0.23 eV. With As 4p's potential cut off at 1.76, 2.06 and 2.41 Å, the gap is 0.36, 0.52 and 0.33 eV, so 2.05 Å was taken, at the peak of a curve through those.", "With the correction, the projection is 81% As p at the valence top, and 32% As s, 30% Ge s, 23% Cd s and 15% As p at the conduction bottom.", "Band gap in r²SCAN+rVV10 itself, by our DFT code in the ground state: 0.16 eV, direct, at Γ."]}, "run_times": {"this_calculation": ["VASP, PBEsol-1/2 ground state and band-edge search, with the coarser runs that choose the correction (8 atoms, 5×5×5 k-mesh): 3.1 min on 16 vCPUs (AMD EPYC)."]}}